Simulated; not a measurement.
{"formula": "Ni5Cu2Zn2", "space_group": "C2/m", "property": "relaxed structure and formation energy", "method": {"name": "r²SCAN", "program": "dft", "known_error": "On magnetic metals in our tests, it missed measured formation enthalpies by 0.08 eV per atom and volumes by 2% on average. Its competing phases and elements may have used any of our builds. Put on one zero, their energies agreed within 0.13 meV per atom in nine of ten, but about one magnetic run in fifty ended in another state."}, "notes": ["A learned potential took the relaxation's first steps, and DFT finished it. No distortion of lower symmetry was looked for, except any that an order of spins or orbitals brings, so the crystal may be unstable against one.", "The hull is built from a list of measured and predicted phases of these elements, in the same method. Most of those were relaxed by a learned potential and then loosely by DFT, which in a few left the potential's cell as it was.", "In our tests the cohesive energies of 22 transition metals missed by 0.4 eV per atom on average, and a compound carries its elements' errors in proportion.", "The states at the Fermi level are averaged over about 0.1 eV.", "A label such as Ni1 counts that element's sites, in the structure's order.", "The formation energy is relative to ferromagnetic fcc Ni, fcc Cu and hcp Zn.", "Our list of phases has no other structure of this formula, so none was compared."], "caution": "Some of these results are doubtful; see the notes after them.", "structure": {"cell": {"a": 10.681, "b": 3.544, "c": 5.591, "beta": 108.71}, "sites": [["Ni", "2a", 0, 0, 0], ["Ni", "4i", 0.1117, 0, 0.6721], ["Ni", "4i", 0.3305, 0, 0.0009], ["Cu", "4i", 0.2234, 0, 0.3292], ["Zn", "4i", 0.4454, 0, 0.6737]], "relaxed_in": "r²SCAN", "before_relaxation": {"source": "a calculated one from the Alexandria database", "space_group": "C2/m", "cell": {"a": 10.85, "b": 3.573, "c": 5.681, "beta": 108.78}, "sites": [["Ni", "2a", 0, 0, 0], ["Ni", "4i", 0.1119, 0, 0.6716], ["Ni", "4i", 0.3305, 0, 0.001], ["Cu", "4i", 0.2235, 0, 0.329], ["Zn", "4i", 0.4455, 0, 0.6742]]}}, "values": {"formation_energy_eV_per_atom": -0.067, "energy_above_hull_meV_per_atom": 46, "cohesive_energy_eV_per_atom": 3.84, "band_gap_eV": 0.0, "states_at_fermi_level_per_eV_per_atom": 0.77, "unenhanced_sommerfeld_coefficient_mJ_per_K2_per_mol_of_atoms": 1.81, "density_g_per_cm3": 9.13, "volume_Å3_per_atom": 11.14, "magnetic_order": "ferromagnetic", "kind_of_order_is_decided_in_this_method": false, "net_moment_μB_per_formula_unit": 1.06, "dimensions_of_bonding": 3, "is_polar": false, "nearest_neighbours_Å": {"Ni–Cu": 2.45, "Ni–Ni": 2.47, "Ni–Zn": 2.48}, "neighbours": {"Ni1": "4 Zn at 2.48 Å, 6 Ni (2 at 2.49 and 4 at 2.53 Å) and 2 Cu at 2.50 Å [cuboctahedron]", "Ni2": "5 Ni at 2.47 to 2.54 Å, 3 Cu (2 at 2.50 and 1 at 2.56 Å) and 4 Zn (2 at 2.51 and 2 at 2.55 Å) [cuboctahedron]", "Ni3": "3 Cu (1 at 2.45 and 2 at 2.49 Å), 7 Ni (3 at 2.47, 2 at 2.48 and 2 at 2.53 Å) and 2 Zn at 2.50 and 2.51 Å [cuboctahedron]", "Cu": "7 Ni at 2.45 to 2.56 Å, 3 Zn (2 at 2.52 and 1 at 2.53 Å) and 2 Cu at 2.53 Å [cuboctahedron]", "Zn": "8 Ni at 2.48 to 2.55 Å, 3 Cu (2 at 2.52 and 1 at 2.53 Å) and 1 Zn at 2.57 Å [cuboctahedron]"}, "lowest_mixture_of_other_formulas": [{"formula": "NiZn", "space_group": "P4/mmm", "share_of_atoms": 0.444, "formation_energy_eV_per_atom": -0.254, "structure_is_from": "the Materials Project"}, {"formula": "Ni", "share_of_atoms": 0.333}, {"formula": "Cu", "share_of_atoms": 0.222}], "energy_above_that_mixture_meV_per_atom": 46}, "notes_on_the_results": {"notes": ["The relaxed crystal is itself among the listed phases, one from Alexandria.", "The magnetic order is undecided, since the lowest states are too close to rank with confidence. DFT often gives a metal weak moments that the real one lacks, so this one's may not be real."]}, "run_times": {"relaxation_and_ground_state": ["The learned potential PET-OMat, first guess at the structure, which DFT may not use (9 atoms): 9 s on 4 vCPUs (Intel Xeon).", "r²SCAN single point, 2 runs (9 atoms): 15 s (360 k-points, light settings) and 17 s (108 k-points, spin-polarised) on 4 vCPUs (AMD EPYC).", "r²SCAN single point, 37 runs: from 7 s (9 atoms, 360 k-points, spin-polarised, light settings) to 81 s (18 atoms, 192 k-points, spin-polarised, light settings) on 16 vCPUs (AMD EPYC), summing to 17 min.", "r²SCAN relaxation, 3 runs: from 18 s (9 atoms, 960 k-points, 4 steps) to 68 s (18 atoms, 480 k-points, spin-polarised, 5 steps) on 16 vCPUs (AMD EPYC), summing to 1.8 min.", "r²SCAN single point with band energies, 2 runs (9 atoms, 960 k-points, spin-polarised): 35 s (bands at 288 k-points) and 41 s (bands at 287 k-points) on 16 vCPUs (AMD EPYC).", "Together these used 5.4 vCPU-hours."]}}